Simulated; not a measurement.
{"formula": "C22H24Cd2N10O12S2", "space_group": "P-1", "property": "band gap under pressure", "method": {"name": "r²SCAN+rVV10, from cells of slightly less and more volume with the shape and atoms relaxed, at 0 K", "program": "dft", "known_error": "In our tests of r²SCAN on nine mostly stiff crystals without moments, the gap's dE/d ln V was on average 1.0 eV from the measured one and its dE/dP 7 meV per GPa, though a soft crystal's error per GPa can be many times that."}, "notes": ["The remaining notes are on the crystal's structure and ground state.", "The gap in r²SCAN+rVV10 is typically 20 to 30% too narrow, by our tests."], "caution": "Some of these results are doubtful; see the notes after them.", "structure": {"cell": {"a": 8.754, "b": 9.49, "c": 9.756, "alpha": 74.52, "beta": 79.7, "gamma": 76.89}, "sites": [["Cd", "2i", 0.0638, 0.1218, 0.1173], ["C", "2i", 0.1622, 0.5868, 0.5465], ["C", "2i", 0.19, 0.0533, 0.428], ["C", "2i", 0.2149, 0.4081, 0.1599], ["C", "2i", 0.2453, 0.2771, 0.2856], ["C", "2i", 0.2827, 0.0534, 0.5288], ["C", "2i", 0.3024, 0.63, 0.4584], ["C", "2i", 0.3438, 0.2834, 0.3805], ["C", "2i", 0.3615, 0.171, 0.5041], ["C", "2i", 0.3567, 0.3054, 0.9112], ["C", "2i", 0.4121, 0.9032, 0.0807], ["C", "2i", 0.4283, 0.1443, 0.9634], ["O", "2i", 0.0653, 0.2859, 0.7361], ["O", "2i", 0.0755, 0.8722, 0.2727], ["O", "2i", 0.0984, 0.0627, 0.8751], ["O", "2i", 0.1709, 0.7454, 1.0052], ["O", "2i", 0.1892, 0.7679, 0.7763], ["O", "2i", 0.3925, 0.656, 0.8904], ["N", "2i", 0.0296, 0.1624, 0.778], ["N", "2i", 0.1704, 0.1628, 0.3092], ["N", "2i", 0.2539, 0.7218, 0.8911], ["N", "2i", 0.3423, 0.0456, 0.0443], ["N", "2i", 0.4155, 0.6624, 0.3875], ["H", "2i", 0.0601, 0.6392, 0.4888], ["H", "2i", 0.1122, 0.4887, 0.1913], ["H", "2i", 0.1298, 0.9618, 0.4408], ["H", "2i", 0.1468, 0.6225, 0.6465], ["H", "2i", 0.174, 0.4661, 0.5705], ["H", "2i", 0.2935, 0.9616, 0.6225], ["H", "2i", 0.3147, 0.4659, 0.1293], ["H", "2i", 0.3403, 0.825, 0.1465], ["H", "2i", 0.3382, 0.3245, 0.7993], ["H", "2i", 0.4065, 0.375, 0.3565], ["H", "2i", 0.4375, 0.1759, 0.5783], ["H", "2i", 0.4391, 0.3755, 0.9129], ["S", "2i", 0.1668, 0.3769, 0.9986]], "relaxed_in": "r²SCAN+rVV10", "starting_structure": "a measured one from the Crystallography Open Database"}, "values": {"gap_slope_with_pressure_meV_per_GPa": null, "gap_slope_with_log_volume_eV": null, "least_direct_gap_slope_with_log_volume_eV": null, "hydrostatic_bulk_modulus_GPa": null}, "ground_state": {"method": "r²SCAN+rVV10", "program": "dft", "energy_above_hull_meV_per_atom": 447, "band_gap_eV": 3.27, "magnetic_order": "none"}, "notes_on_the_results": {"notes": ["Under pressure the structure rearranges, with atoms moving by up to 0.16 Å, so the numbers that follow may be far off, and don't count as results. With 2% less and more volume (steps of 0.02 in ln V), and the shape and atoms relaxed, the pressure changes by +0.21 and −0.22 GPa, which is a bulk modulus of 10.6 GPa. Each 1% of volume changes a by 0.01%, b by 0.02% and c by 1.07%, and the angles too. The r²SCAN+rVV10 gap changes by +2 meV when squeezed and by −8 meV when stretched, so dE/d ln V is −0.26 eV and dE/dP is 24.3 meV per GPa. The least direct gap changes by +2 meV when squeezed and by −8 meV when stretched, so its dE/d ln V is −0.26 eV and its dE/dP is 24.4 meV per GPa.", "The remaining notes are on the crystal's structure and ground state.", "Its volume ends 6% smaller than in the measured structure from which it began. The calculation leaves out thermal and zero-point expansion."]}, "run_times": {"this_property": ["r²SCAN+rVV10 relaxation in a fixed cell, 11 runs (72 atoms, 60 k-points): from 43 s (1 step) to 6.9 min (10 steps) on 16 vCPUs, summing to 43 min.", "r²SCAN+rVV10 single point with band energies, 3 runs (72 atoms, 12 k-points, bands at 66 k-points): 62 to 64 s each on 16 vCPUs (Intel Xeon), summing to 3.1 min.", "Together these used 12 vCPU-hours."]}}